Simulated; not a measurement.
{"formula": "BaCuBi2", "space_group": "P4/nmm", "property": "plasma frequency and Fermi velocity", "method": {"name": "r²SCAN+rVV10", "program": "The DFT code and BoltzTraP2 26.3.1", "known_error": "In our tests on 28 metals, its plasma frequencies missed the measured ones by 13% in the median and were mostly too high, most of all in the magnets Fe and FeSn, at 1.7 and 2.6 times the measured."}, "caution": "Some of these results are doubtful; see the notes after them.", "values": {"plasma_frequency_eV": null, "rms_fermi_velocity_1e5_m_per_s": null, "resistivity_times_mean_free_path_1e-16_ohm_m2": null}, "structure": {"origin_choice": 2, "cell": {"a": 4.646, "c": 11.242}, "sites": [["Ba", "2c", 0.25, 0.25, 0.2425], ["Cu", "2a", 0.75, 0.25, 0], ["Bi", "2b", 0.75, 0.25, 0.5], ["Bi", "2c", 0.25, 0.25, 0.8778]], "relaxed_in": "r²SCAN+rVV10", "starting_structure": "a calculated one from the Alexandria database"}, "ground_state": {"method": "r²SCAN+rVV10", "program": "dft", "energy_above_hull_meV_per_atom": 110, "magnetic_order": "none"}, "notes_on_the_results": {"notes": ["The sums over the Fermi surface are at 300 K, without spin–orbit coupling. The plasma frequency is Drude's, unscreened. All electrons are taken to have one mean free path λ, which isn't calculated. Correlations that make electrons heavier are left out. The figures below failed a check, so they are only a guide, and aren't given as values.", "The plasma frequency is 5.04 eV in the ab plane and 1.39 along c, with a root mean square of 4.19. The root-mean-square velocity is 6.00 × 10⁵ m/s. On their own k-mesh, these sums have 0.57 states per eV and atom at the Fermi level.", "The resistivity times λ is 13.9 × 10⁻¹⁶ Ω m² in the ab plane and 108 along c, with a harmonic mean of 19.6.", "These figures aren't settled: between the two densest k-meshes that were used, the lowest, the middle and the highest plasma frequency differ by 0.01, 0.40 and 0.40 eV, and their root mean square by 8%.", "These figures fail our check of the slopes at some points, where the interpolated ones are about 15% too shallow.", "The remaining notes are on the crystal's structure and ground state.", "Another structure of this formula, one from Alexandria in space group Cmcm, lies 37 meV per atom below the crystal."]}, "run_times": {"this_property": ["r²SCAN+rVV10 single point with band energies (8 atoms, 196 k-points, bands at 40 k-points): 22 s on 4 vCPUs (Intel Xeon).", "r²SCAN+rVV10 single point with band energies, 19 runs (8 atoms, 196 k-points): from 7 s (bands at 92 k-points) to 70 s (bands at 1,624 k-points) on 16 vCPUs, summing to 11 min.", "BoltzTraP2, band interpolation and Boltzmann transport, 5 runs (8 atoms): from 3 s (5 bands, 40 irreducible k-points) to 21 s (6 bands, 1,386 irreducible k-points) on 4 vCPUs (AMD EPYC), summing to 40 s.", "BoltzTraP2, band interpolation and Boltzmann transport, 2 runs (8 atoms, 6 bands): 58 s (3,570 irreducible k-points) and 9.3 min (9,744 irreducible k-points) on 32 vCPUs (Intel Xeon).", "Together these used 8.4 vCPU-hours."]}}